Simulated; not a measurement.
{"material": "amorphous Sb₃₄Ge₃₂Te₃₄", "nominal_atomic_percent": {"Ge": 32.0, "Sb": 34.0, "Te": 34.0}, "how_its_cells_were_made": "A learned potential (a NEP) cooled 6 melts of about 100 atoms (starting temperature 1200 K) at 0.7 K/ps, under 0.3 GPa, and another, PET-MAD, annealed them. VASP, in r²SCAN+rVV10 without spin, then relaxed each glass's atoms and volume at 0 K. The melts were cooled under a load, which was chosen to bring six trial glasses near their measured densities. So fast a quench leaves more disorder than a real glass has, and the composition may really crystallise or unmix.", "cell": "Number 2 of 6. One cell's values scatter about the glass's.", "atoms_in_the_cell": {"Ge": 32, "Sb": 34, "Te": 34}, "structure": {"method": "A learned potential's quench, last relaxed in r²SCAN+rVV10 by our DFT code.", "cubic_cell_side_angstrom": 14.57, "positions_angstrom": {"Ge": [[12.36, 8.37, 9.38], [4.73, 11.02, 5.21], [2.37, 0.51, 3.51], [2.49, 1.56, 7.87], [10.65, 1.8, 8.49], [5.18, 1.77, 1.4], [3.14, 0.11, 5.89], [9.07, 3.61, 7.99], [12.16, 0.8, 5.54], [2.0, 4.12, 11.86], [11.29, 5.29, 4.34], [4.01, 2.66, 3.48], [5.65, 6.53, 1.44], [0.03, 1.32, 8.3], [8.01, 12.53, 10.38], [13.82, 7.79, 4.24], [3.99, 2.64, 11.8], [10.3, 11.66, 10.89], [9.61, 9.65, 1.93], [6.28, 10.93, 7.29], [8.12, 3.44, 2.66], [1.82, 7.5, 9.95], [5.11, 9.9, 9.21], [14.56, 14.32, 2.84], [3.58, 7.41, 11.8], [13.82, 11.92, 3.2], [9.68, 12.15, 2.69], [12.15, 6.31, 7.91], [1.79, 8.93, 7.77], [2.42, 5.97, 13.39], [3.82, 1.34, 13.96], [2.51, 5.34, 5.2]], "Sb": [[2.81, 10.85, 10.33], [12.4, 1.43, 2.93], [9.97, 9.04, 10.53], [2.8, 0.74, 10.4], [7.72, 8.88, 3.76], [1.49, 6.35, 2.56], [7.73, 7.16, 7.01], [14.36, 12.24, 9.53], [11.87, 4.43, 0.24], [0.18, 6.99, 14.44], [4.57, 13.14, 10.83], [10.58, 5.56, 12.54], [1.09, 4.95, 9.51], [8.68, 14.56, 13.94], [13.67, 4.14, 3.11], [5.84, 9.22, 1.59], [3.81, 9.82, 12.91], [11.59, 12.82, 8.92], [2.57, 9.08, 2.79], [13.28, 10.97, 0.73], [14.18, 0.61, 10.95], [1.33, 9.62, 0.23], [6.47, 3.7, 11.12], [11.29, 0.52, 10.7], [7.46, 6.04, 14.06], [0.63, 10.13, 4.65], [14.09, 7.97, 11.43], [3.56, 4.99, 0.99], [6.16, 6.58, 11.4], [1.4, 1.97, 0.39], [3.75, 13.25, 13.63], [5.18, 7.34, 8.37], [6.13, 14.02, 2.51], [14.39, 2.93, 12.72]], "Te": [[7.44, 0.33, 11.32], [0.82, 3.21, 5.05], [0.54, 6.79, 6.51], [9.54, 5.99, 8.96], [7.11, 3.05, 0.1], [9.59, 3.52, 5.39], [3.28, 4.08, 7.83], [7.0, 13.29, 8.1], [4.59, 8.28, 5.64], [3.43, 12.73, 2.73], [14.16, 13.93, 6.54], [11.56, 12.02, 4.57], [11.14, 8.36, 13.02], [6.47, 3.42, 8.27], [8.68, 9.77, 7.47], [9.81, 5.57, 1.99], [0.12, 14.04, 0.21], [6.62, 10.35, 11.34], [14.22, 10.86, 11.97], [10.61, 12.4, 13.39], [5.53, 1.1, 5.21], [6.4, 12.62, 14.51], [8.19, 9.03, 14.34], [12.07, 8.65, 1.86], [6.37, 5.26, 3.65], [3.04, 12.3, 6.96], [12.73, 2.91, 7.2], [9.18, 0.19, 2.45], [10.71, 2.29, 13.4], [7.64, 11.69, 4.3], [13.76, 10.03, 7.83], [9.8, 0.16, 6.57], [11.33, 7.72, 5.46], [12.74, 5.01, 10.7]]}}, "density": {"method": "The volume that VASP's r²SCAN+rVV10 gave after the learned potential's quench.", "known_error": "It was about 4% under the measured density in 32 chalcogenide glasses and films.", "g_per_cm3": 5.8}, "thermal_conductivity": {"method": "Calculated by the harmonic theory of Allen and Feldman, in r²SCAN+rVV10 without spin, by our plane-wave PAW DFT code. That relaxed the cell's atoms again at its volume, to 0.003 eV/Å, and found its force constants by perturbation theory, at 300 eV and Γ. They were interpolated to 4×4×4 wavevectors. The long-ranged forces of the Born charges are left out in this cell, where the filled and empty levels at that k-point, which may be a defect's, lie within 0.5 eV, and the levels there are smeared by 0.05 eV. A mode's diffusivity sums its couplings to the others by the heat flux, and we gave that sum's delta function a Gaussian's standard deviation of 0.31 meV, which is four spacings of the lower half of the modes. The modes have Bose–Einstein statistics, and the structure is frozen at every temperature. Anharmonicity, the long free paths of sound waves, any electrons' heat and a film's interfaces are left out.", "known_error": "It usually reads low, and it failed its check on changes. For about 35 chalcogenide glasses and films at room temperature, it gave a median of about 0.75 of the measured value, and 0.6 to 1.15 for eight in ten. Most bulk selenides read about 0.7, as did Ge₂Sb₂Te₅, the best-measured film, while one laboratory's films and two Te-rich glasses mostly read high. It followed the changes among bulk Ge–Ga–Se glasses, but among like tellurides it did worse than assuming none. Other temperatures are unchecked, and many such glasses soften or crystallise below 600 K.", "at_300_k_w_per_m_k": 0.171, "along_x_y_and_z_at_300_k_w_per_m_k": [0.173, 0.162, 0.179], "by_temperature_w_per_m_k": {"100 K": 0.159, "150 K": 0.166, "200 K": 0.169, "250 K": 0.171, "300 K": 0.171, "400 K": 0.172, "500 K": 0.172, "600 K": 0.173}}, "run_times": ["r²SCAN+rVV10 relaxation, perturbation theory and Allen–Feldman sums in our DFT code (100 atoms): 1,086 s on 16 vCPUs (AMD EPYC)."]}